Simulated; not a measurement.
{"formula": "MgFeGaO4", "space_group": "Imma", "property": "dielectric response", "method": {"name": "r²SCAN+U (U = 2.5 eV on Fe) finite displacements for the vibrations and the Born charges, by forces and Berry phases, and HSE06 perturbation theory for the electronic permittivity, at 0 K, in its magnetic order", "program": "dft", "known_error": "In our tests of this method on magnetic insulators in which HSE06 gave a value, most of them with a U, the electronic permittivity was typically 5% from the measured one (12 crystals, whose mean errors reached 10%), and the static one typically 7% (15, many measured at room temperature, whose mean errors reached 21%)."}, "notes": ["Perturbation theory here doesn't take r²SCAN with spin, so the electronic permittivity is HSE06's, on the same structure.", "The indices and the reflectance, at normal incidence, hold well below the gap and above the vibrations, and the polarisability is by Clausius and Mossotti's relation. A single permittivity is a mean over directions, and the single index and the reflectance follow from the mean electronic permittivity. The principal indices are listed lowest first, and the birefringence is their spread.", "Tensors have x along a and y in the plane of a and b, and a Born tensor is that of the atom at its site's listed position, with a row for each direction of the field. An element's sites are numbered in the structure's order.", "The listed frequencies are harmonic, at Γ and transverse, with each degenerate set given once. Stability away from Γ wasn't calculated.", "The remaining notes are on the crystal's structure and ground state.", "In our tests on oxides, the gap in r²SCAN with a U missed measured ones by 0.5 eV on average, and was about as often too wide as too narrow.", "r²SCAN+U can choose the wrong magnetic order, or give one to a crystal that really has none."], "values": {"static_permittivity": 11.6, "electronic_permittivity": 3.79, "ionic_permittivity": 7.78, "refractive_index": 1.95, "principal_refractive_indices": [1.904, 1.947, 1.992], "birefringence": 0.088, "reflectance_below_the_gap": 0.103, "electronic_polarisability_Å3_per_formula_unit": 8.55, "static_permittivity_tensor": [[13.1, 0, 0], [0, 10.1, 0], [0, 0, 11.5]], "electronic_permittivity_tensor": [[3.97, 0, 0], [0, 3.63, 0], [0, 0, 3.79]], "born_charges_e": [{"site": "Mg", "mean": 2.2, "tensor": [[2.1, 0, 0], [0, 2.3, 0], [0, 0, 2.2]]}, {"site": "Fe", "mean": 3.22, "tensor": [[4.13, 0, 0.82], [0, 2.37, 0], [0.71, 0, 3.18]]}, {"site": "Ga", "mean": 3.03, "tensor": [[2.6, 0, 0], [0, 3.42, 0.92], [0, 0.99, 3.08]]}, {"site": "O1", "mean": -2.14, "tensor": [[-2.42, 0, 0], [0, -2.05, -0.09], [0, -0.15, -1.96]]}, {"site": "O2", "mean": -2.09, "tensor": [[-1.99, 0, -0.09], [0, -2.0, 0], [-0.04, 0, -2.27]]}], "infrared_active_frequencies_cm-1": [132, 135, 215, 216, 222, 227, 351, 359, 366, 373, 382, 394, 401, 416, 419, 522, 558, 568, 575, 645], "permittivity_that_each_adds": [0.01, 0.0, 0.04, 0.01, 0.06, 0.02, 2.81, 2.17, 1.83, 0.0, 0.05, 0.03, 0.01, 0.03, 0.12, 0.0, 0.17, 0.18, 0.23, 0.0], "other_optical_frequencies_cm-1": [135, 218, 287, 288, 292, 308, 314, 322, 348, 355, 386, 498, 506, 515, 516, 595, 597, 598, 679], "highest_polar_longitudinal_frequency_cm-1": 700}, "structure": {"cell": {"a": 5.948, "b": 5.929, "c": 8.426}, "sites": [["Mg", "4e", 0, 0.25, 0.6259], ["Fe", "4c", 0.25, 0.25, 0.25], ["Ga", "4a", 0, 0, 0], ["O", "8h", 0, 0.0182, 0.2367], ["O", "8i", 0.226, 0.25, 0.0084]], "relaxed_in": "r²SCAN+U (U = 2.5 eV on Fe)", "starting_structure": "a calculated one, made by putting other elements into a structure from the Materials Project or the Crystallography Open Database and relaxing it with the learned potential PET-OMat"}, "ground_state": {"method": "r²SCAN+U", "program": "dft", "energy_above_hull_meV_per_atom": 38, "magnetic_order": "antiferromagnetic"}, "notes_on_the_results": {"notes": ["Of the 7.78 that the ions add to the mean permittivity, 2.81 comes from the vibration at 351 cm⁻¹ (kinetic energy 74% O and 16% Fe), 2.17 from that at 359 cm⁻¹ (69% O and 21% Ga) and 1.83 from that at 366 cm⁻¹ (64% O, 19% Ga and 17% Mg). The polar vibrations' mean frequency, weighted by what each adds and taken over inverse squares, is 364 cm⁻¹.", "The lowest optical vibration's kinetic energy is 70% Fe and 24% Ga, and the highest one's 100% O.", "The structure's symmetry forbids piezoelectricity.", "For comparison, the crystal was relaxed again and calculated wholly in PBEsol, with a U of 3.5 eV on Fe. Its volume there is 0.4% larger. Its gap on the k-mesh is then 1.42 eV. That gives a mean electronic permittivity of 4.52 and a static one of 13.0, with the lowest vibration at 123 cm⁻¹. That relaxation, and any run in PBEsol with phonons or Berry phases, count in this record's times, but not in its values."]}, "run_times": {"this_property": ["r²SCAN+U finite-difference Γ-point phonons with their ground state (28 atoms, 72 k-points, spin-polarised): 8.2 min on 16 vCPUs (Intel Xeon).", "r²SCAN+U single point with Berry-phase polarisation, 16 runs (28 atoms, 100 k-points, spin-polarised): 14 to 58 s each on 16 vCPUs, summing to 9.6 min.", "HSE06 single point (28 atoms, 3×3×3 k-mesh, spin-polarised): 45 s on 16 vCPUs (AMD EPYC).", "HSE06 DFPT permittivity and Born charges with their ground state (28 atoms, 3×3×3 k-mesh, further k-points of its own for the field's response, spin-polarised): 5.8 min on 32 vCPUs (AMD EPYC).", "PBEsol+U single point (28 atoms, 36 k-points, spin-polarised): 16 s on 4 vCPUs (AMD EPYC).", "PBEsol+U single point (28 atoms, 150 k-points, spin-polarised): 10 s on 16 vCPUs (AMD EPYC).", "PBEsol+U relaxation (28 atoms, 36 k-points, spin-polarised, 5 steps): 9 s on 16 vCPUs (AMD EPYC).", "PBEsol+U single point with band energies, 2 runs (28 atoms, 150 k-points, spin-polarised): 11 s (bands at 8 k-points) and 29 s (bands at 73 k-points) on 16 vCPUs (AMD EPYC).", "PBEsol+U DFPT Γ-point phonons, permittivity and Born charges with their ground state (28 atoms, 72 k-points, further k-points of its own for the field's response, spin-polarised): 4.2 min on 16 vCPUs (AMD EPYC).", "Together these used 9.5 vCPU-hours."]}}